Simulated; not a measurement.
{"formula": "C2H6N4S2", "space_group": "C2/c", "property": "orbital make-up of the electronic states", "method": {"name": "r²SCAN+rVV10, with Löwdin's projections of the states", "program": "our DFT code", "known_error": "In our tests on 61 crystals, our DFT code and VASP agreed within 0.05 eV on a centre and 1 point on a share nine times in ten, but another choice of orbitals often changes a share by 10 to 60% of itself, and typically moves a centre by 0.1 eV, or by 0.3 for an early metal's d and 0.7 for a metal's p."}, "notes": ["Our DFT code projects the states on free atoms' orbitals, made orthogonal by Löwdin's method, and our own script averages over energy, so counts and shares are approximate.", "A shell's centre is the mean energy of the middle 80% of its filled states, over all its element's atoms, and its marks are the means around their 10% and 90% points. Its count includes its share of the bonds, so a formally empty shell has one too.", "Energies are from the valence-band top, and states are counted down to −12 eV. A shell may have gaps between its marks, so its centre is a mean and needn't be a level. Weight in a distant band can pull a mark far out, and the centre too.", "The shares of the highest filled and the lowest empty state are means over any states that are degenerate with them. Those within 0.3 eV can differ, since a flatter band nearby can outweigh that state.", "The rest of the states lies in shells that aren't named, such as most elements' outer s, or in no orbital, as between the atoms.", "The remaining notes are on the crystal's structure and ground state.", "In a crystal of molecules, the gap in r²SCAN+rVV10 was typically 35 to 45% narrower than by G₀W₀ in our tests."], "caution": "Some of these results are doubtful; see the notes after them.", "values": {"filled_shells": {"C 2p": {"electrons_per_atom": 2.0, "centre_eV": -6.21, "lower_mark_eV": -10.3, "upper_mark_eV": -3.8}, "H 1s": {"electrons_per_atom": 0.5, "centre_eV": -8.19, "lower_mark_eV": -10.9, "upper_mark_eV": -4.1}, "N 2p": {"electrons_per_atom": 3.8, "centre_eV": -6.1, "lower_mark_eV": -10.5, "upper_mark_eV": -1.2}, "S 3p": {"electrons_per_atom": 4.4, "centre_eV": -1.29, "lower_mark_eV": -4.7, "upper_mark_eV": -0.2}}, "shares_within_0.3_eV_of_the_valence_band_top_percent": {"S 3p": 82, "N 2p": 14, "C 2p": 1, "H 1s": 1, "the rest": 2}, "shares_within_0.3_eV_of_the_conduction_band_bottom_percent": {"C 2p": 44, "N 2p": 25, "S 3p": 12, "H 1s": 4, "the rest": 14}, "shares_of_the_highest_filled_state_percent": {"S 3p": 83, "N 2p": 14, "C 2p": 1, "H 1s": 1, "the rest": 2}, "shares_of_the_lowest_empty_state_percent": {"C 2p": 43, "N 2p": 24, "S 3p": 12, "H 1s": 5, "the rest": 17}}, "structure": {"cell": {"a": 20.8, "b": 4.442, "c": 13.78, "beta": 108.79}, "sites": [["C", "8f", 0.1084, 0.1554, 0.0005], ["C", "8f", 0.1429, 0.205, 0.2423], ["H", "8f", 0.0439, 0.2993, 0.1615], ["H", "8f", 0.0571, 0.1239, 0.5696], ["H", "8f", 0.0793, 0.4943, 0.7731], ["H", "8f", 0.1708, 0.4453, 0.9603], ["H", "8f", 0.2032, 0.3073, 0.0847], ["H", "8f", 0.1937, 0.1192, 0.689], ["N", "8f", 0.0861, 0.3647, 0.2189], ["N", "8f", 0.1029, -0.0255, 0.077], ["N", "8f", 0.1489, -0.005, 0.1745], ["N", "8f", 0.1643, 0.3169, 0.0178], ["S", "8f", 0.0444, 0.1606, 0.887], ["S", "8f", 0.2083, 0.2515, 0.3526]], "relaxed_in": "r²SCAN+rVV10", "starting_structure": "a measured one from the Crystallography Open Database"}, "ground_state": {"method": "r²SCAN+rVV10", "program": "our DFT code", "energy_above_hull_meV_per_atom": 111, "magnetic_order": "none"}, "notes_on_the_results": {"notes": ["What a shell has below the lowest energy that is counted, as in the 2s bands of N, O and F, is left out, so its count can be short. That limit may run through a band here, so the marks and centres of C 2p, H 1s and N 2p may depend on it.", "The remaining notes are on the crystal's structure and ground state.", "Its volume ends 6% smaller than in the measured structure from which it began. The calculation leaves out thermal and zero-point expansion.", "Learned potentials relaxed some other structures of this formula and put them higher, and DFT didn't calculate them, so one may still be lower."]}, "run_times": {"this_property": ["Our DFT code, r²SCAN+rVV10 single point with density of states (56 atoms, 108 k-points, 845-point k-mesh for the density of states): 5.0 min on 16 vCPUs (Intel Xeon)."]}}